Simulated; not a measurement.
{"material": "amorphous B₀.₈Ta₀.₂O₁.₇ on Ga₂AsP", "family": "amorphous insulators on silicon, germanium and other cubic channels", "design": {"channel": "Ga2AsP", "host": "B", "guest": "Ta", "share": 0.2, "nitrogen": 0}, "what": "one cell of amorphous B₀.₈Ta₀.₂O₁.₇", "formula": "Ta9B35O75", "method": "Quenched from the melt with the learned potential PET-MAD, which also gave the vibrations, and relaxed with its cell in r²SCAN (our DFT code). The gap with vibrations is from one snapshot, so its difference from the gap at rest is noisy. A gap is at Γ. It passes over one filled level for every 20 anions, and up to as many empty ones that are spread over fewer than ten atoms. The optical permittivity is from r²SCAN in VASP.", "check_against_measurements": {"summary": "This method failed its check, against internal photoemission from one group on 12 channels and photoemission from seven groups on silicon. Between channels, a change in the insulator's conduction edge over the channel's valence edge was 0.68 eV off (root mean square), where 0.5 was allowed and predicting no change gives 0.70. A change of insulator was 0.69 eV off for electrons, against 0.64, and 0.87 for holes, against 0.92. Without silica, both were about twice as far off as predicting no change. Against internal photoemission, the conduction edges of insulators other than silica lay 0.5 eV too low on silicon, on average, and 0.5 eV too high on germanium. Barriers for holes were 0.7 eV too high on average, and Al₂O₃'s and HfO₂'s on silicon 0.9 to 2.3 eV too high. Nine of the alloy channels weren't compared, SiGe among them. The channel's gap, which the barrier for electrons subtracts, is unchecked, as are the density, the permittivity and the bonds.", "properties": {}}, "caveats": ["By our own rule, a cell is partly crystallised if its cations' strongest Bragg peak is over half a perfect crystal's. Glassy ones have 0.15 to 0.4 of it, and some lie between.", "The hybrid's gaps of these glasses can miss those of real films by about 2 eV either way. Silica's is 9.9 eV against a measured 8.9 (Afanas'ev and Stesmans, 2000)."], "quench_ps": 13.8, "partly_crystallised": false, "density_g_cm3": 3.264, "optical_permittivity_zz": 2.59, "gap_ev": {"r2scan": 4.473, "hse06": 5.632, "dielectric_dependent_pbe0": 7.727, "dielectric_dependent_pbe0_with_vibrations": 7.457}, "cations": {"B": {"anions_around": 3.086, "median_bond_angstrom": 1.373}, "Ta": {"anions_around": 5.444, "median_bond_angstrom": 1.92}}, "largest_force_left_ev_angstrom": 0.063, "structure_from_learned_potential": {"lattice_angstrom": [[11.826, 0.0, 0.0], [0.0, 11.826, 0.0], [0.0, 0.0, 11.826]], "sites_fractional": [["O", 0.791, 0.8711, 0.9239], ["O", 0.3262, 0.8667, 0.5171], ["O", 0.3514, 0.7386, 0.9116], ["O", 0.5913, 0.7073, 0.8341], ["B", 0.577, 0.1028, 0.1751], ["O", 0.1525, 0.7032, 0.9106], ["B", 0.3155, 0.2657, 0.7457], ["O", 0.1184, 0.4465, 0.2696], ["B", 0.6553, 0.2858, 0.1453], ["O", 0.545, 0.3854, 0.5879], ["O", 0.1118, 0.8171, 0.3923], ["O", 0.3053, 0.0985, 0.9706], ["B", 0.2717, 0.2025, 0.9313], ["O", 0.2896, 0.874, 0.7153], ["B", 0.6985, 0.8836, 0.0034], ["O", 0.9553, 0.4031, 0.4223], ["B", 0.4879, 0.359, 0.845], ["B", 0.3946, 0.9088, 0.7464], ["B", 0.5934, 0.2793, 0.5953], ["B", 0.3262, 0.549, 0.4391], ["Ta", 0.8116, 0.747, 0.4701], ["O", 0.031, 0.5641, 0.5628], ["Ta", 0.0737, 0.5093, 0.4134], ["B", 0.3015, 0.9089, 0.4091], ["O", 0.4257, 0.5137, 0.4866], ["B", 0.2292, 0.9993, 0.021], ["Ta", 0.3166, 0.1633, 0.138], ["O", 0.4358, 0.4382, 0.9149], ["B", 0.1845, 0.2494, 0.5869], ["O", 0.3176, 0.6431, 0.37], ["O", 0.2273, 0.4934, 0.4633], ["B", 0.8549, 0.9586, 0.8968], ["O", 0.6289, 0.7875, 0.0152], ["O", 0.7569, 0.8998, 0.121], ["O", 0.5379, 0.9668, 0.4431], ["O", 0.2886, 0.2741, 0.6353], ["B", 0.3818, 0.7404, 0.3689], ["B", 0.8748, 0.1791, 0.8883], ["O", 0.5248, 0.7106, 0.6461], ["O", 0.6902, 0.8214, 0.5337], ["O", 0.8596, 0.3279, 0.5828], ["O", 0.7501, 0.6322, 0.3739], ["B", 0.7792, 0.8688, 0.2196], ["B", 0.2418, 0.9032, 0.6086], ["O", 0.0196, 0.6449, 0.348], ["O", 0.9185, 0.2246, 0.9798], ["O", 0.9636, 0.9637, 0.8664], ["O", 0.9181, 0.4992, 0.7121], ["O", 0.2549, 0.0153, 0.3983], ["O", 0.1612, 0.558, 0.0801], ["O", 0.5813, 0.5221, 0.2316], ["B", 0.0658, 0.8297, 0.5009], ["Ta", 0.1893, 0.409, 0.1343], ["O", 0.4848, 0.7423, 0.4195], ["O", 0.0724, 0.3383, 0.059], ["O", 0.0896, 0.2968, 0.635], ["O", 0.4696, 0.124, 0.1382], ["O", 0.8092, 0.84, 0.3175], ["O", 0.425, 0.2916, 0.7765], ["O", 0.7571, 0.4077, 0.4272], ["Ta", 0.5252, 0.8384, 0.5442], ["B", 0.9746, 0.3384, 0.9817], ["O", 0.1834, 0.1846, 0.4915], ["O", 0.8368, 0.5325, 0.1829], ["Ta", 0.5028, 0.4863, 0.0964], ["O", 0.5783, 0.2039, 0.5092], ["B", 0.6821, 0.0718, 0.9213], ["O", 0.6367, 0.9877, 0.9796], ["O", 0.5712, 0.3421, 0.0842], ["O", 0.2615, 0.2782, 0.2264], ["O", 0.719, 0.3445, 0.2173], ["O", 0.129, 0.0076, 0.9583], ["O", 0.1308, 0.8507, 0.5902], ["O", 0.8735, 0.2171, 0.7808], ["O", 0.4167, 0.9177, 0.8599], ["O", 0.9389, 0.6165, 0.0391], ["B", 0.0815, 0.7404, 0.3127], ["B", 0.6322, 0.2465, 0.7979], ["B", 0.4703, 0.4088, 0.501], ["B", 0.8557, 0.3761, 0.4807], ["O", 0.0109, 0.3636, 0.8663], ["O", 0.1069, 0.7493, 0.2023], ["B", 0.2604, 0.6699, 0.8959], ["B", 0.3919, 0.5293, 0.8503], ["O", 0.456, 0.5712, 0.7669], ["B", 0.5338, 0.0386, 0.3566], ["O", 0.3565, 0.471, 0.1371], ["B", 0.4952, 0.2229, 0.4312], ["O", 0.5936, 0.0229, 0.2583], ["O", 0.229, 0.0256, 0.5984], ["O", 0.6497, 0.2361, 0.6866], ["B", 0.5888, 0.7047, 0.9497], ["Ta", 0.0746, 0.6953, 0.0527], ["O", 0.2412, 0.2262, 0.8238], ["B", 0.3492, 0.8549, 0.9298], ["O", 0.664, 0.1701, 0.1405], ["O", 0.2863, 0.8947, 0.0153], ["Ta", 0.9609, 0.3428, 0.7177], ["O", 0.0227, 0.8449, 0.0167], ["O", 0.4444, 0.3263, 0.4227], ["O", 0.8913, 0.4184, 0.0262], ["O", 0.8047, 0.0716, 0.9049], ["B", 0.8907, 0.5169, 0.0792], ["O", 0.4671, 0.1373, 0.3605], ["O", 0.2203, 0.0408, 0.1397], ["O", 0.6287, 0.158, 0.8717], ["B", 0.9316, 0.5698, 0.622], ["O", 0.4801, 0.9299, 0.6698], ["B", 0.5249, 0.6639, 0.7496], ["B", 0.0428, 0.9354, 0.9486], ["O", 0.3379, 0.8402, 0.3229], ["O", 0.284, 0.5584, 0.8717], ["O", 0.5437, 0.6111, 0.0072], ["Ta", 0.7302, 0.4926, 0.2914], ["O", 0.8451, 0.6367, 0.5834], ["O", 0.6008, 0.3492, 0.8455], ["O", 0.9485, 0.8221, 0.5065], ["O", 0.2846, 0.2811, 0.0169], ["B", 0.2237, 0.0741, 0.4958]]}, "structure_after_r2scan": {"lattice_angstrom": [[11.815, 0.128, -0.072], [0.128, 11.754, -0.011], [-0.072, -0.011, 11.748]], "sites_fractional": [["O", 0.8229, 0.8761, 0.941], ["O", 0.3036, 0.8667, 0.5186], ["O", 0.3713, 0.7431, 0.9038], ["O", 0.6003, 0.7189, 0.8353], ["B", 0.5954, 0.1196, 0.1727], ["O", 0.1776, 0.6924, 0.9185], ["B", 0.3203, 0.2561, 0.7523], ["O", 0.1106, 0.4471, 0.2696], ["B", 0.6948, 0.2854, 0.1405], ["O", 0.5249, 0.3676, 0.5745], ["O", 0.0887, 0.8294, 0.3987], ["O", 0.3328, 0.1003, 0.9887], ["B", 0.2873, 0.2003, 0.9453], ["O", 0.2756, 0.8846, 0.7186], ["B", 0.7192, 0.8799, 0.0067], ["O", 0.9126, 0.4162, 0.3912], ["B", 0.5093, 0.3368, 0.836], ["B", 0.3813, 0.9226, 0.7403], ["B", 0.5776, 0.2628, 0.5651], ["B", 0.2968, 0.5451, 0.4507], ["Ta", 0.7932, 0.7506, 0.4796], ["O", 0.9912, 0.5394, 0.5606], ["Ta", 0.0514, 0.504, 0.4086], ["B", 0.2767, 0.9077, 0.409], ["O", 0.3981, 0.5071, 0.4956], ["B", 0.2598, 0.0015, 0.0371], ["Ta", 0.3389, 0.1696, 0.1589], ["O", 0.4726, 0.4244, 0.908], ["B", 0.1801, 0.2513, 0.5927], ["O", 0.2868, 0.6398, 0.3813], ["O", 0.1994, 0.4907, 0.4771], ["B", 0.8747, 0.9716, 0.9173], ["O", 0.6645, 0.7744, 0.0189], ["O", 0.7589, 0.9129, 0.1284], ["O", 0.502, 0.9654, 0.4224], ["O", 0.2853, 0.2667, 0.6429], ["B", 0.3535, 0.7347, 0.3748], ["B", 0.8711, 0.187, 0.8942], ["O", 0.5077, 0.7294, 0.6552], ["O", 0.6642, 0.8286, 0.5279], ["O", 0.8646, 0.3246, 0.5692], ["O", 0.758, 0.6288, 0.3817], ["B", 0.7739, 0.8772, 0.2279], ["B", 0.2208, 0.9073, 0.6121], ["O", 0.0151, 0.6499, 0.3591], ["O", 0.9215, 0.2331, 0.9829], ["O", 0.9825, 0.9927, 0.8928], ["O", 0.8858, 0.494, 0.7206], ["O", 0.2332, 0.0165, 0.3976], ["O", 0.1883, 0.5644, 0.0976], ["O", 0.603, 0.5139, 0.2268], ["B", 0.0453, 0.8344, 0.5094], ["Ta", 0.1982, 0.4084, 0.1367], ["O", 0.4585, 0.736, 0.4232], ["O", 0.079, 0.3514, 0.055], ["O", 0.0865, 0.2995, 0.6411], ["O", 0.4972, 0.1623, 0.1285], ["O", 0.7959, 0.8453, 0.3275], ["O", 0.4322, 0.2777, 0.7756], ["O", 0.7262, 0.399, 0.4333], ["Ta", 0.4992, 0.8447, 0.5395], ["B", 0.9768, 0.3476, 0.9799], ["O", 0.1768, 0.1931, 0.491], ["O", 0.8479, 0.5471, 0.1815], ["Ta", 0.5256, 0.478, 0.0879], ["O", 0.5543, 0.1956, 0.4714], ["B", 0.6859, 0.0553, 0.9018], ["O", 0.6456, 0.9726, 0.965], ["O", 0.6167, 0.3447, 0.072], ["O", 0.26, 0.283, 0.2367], ["O", 0.7592, 0.343, 0.2135], ["O", 0.1547, 0.0189, 0.9809], ["O", 0.1128, 0.8504, 0.5992], ["O", 0.8612, 0.224, 0.7847], ["O", 0.416, 0.9281, 0.8514], ["O", 0.9599, 0.6203, 0.0379], ["B", 0.0719, 0.7458, 0.3211], ["B", 0.6381, 0.2135, 0.7608], ["B", 0.4437, 0.4007, 0.4959], ["B", 0.8335, 0.3732, 0.4714], ["O", 0.0095, 0.3655, 0.8622], ["O", 0.1025, 0.7495, 0.2119], ["B", 0.2873, 0.666, 0.9021], ["B", 0.4254, 0.5224, 0.8528], ["O", 0.4837, 0.5684, 0.7685], ["B", 0.5113, 0.0394, 0.3392], ["O", 0.3826, 0.4536, 0.1342], ["B", 0.4615, 0.222, 0.4061], ["O", 0.5919, 0.0369, 0.257], ["O", 0.2022, 0.0289, 0.5975], ["O", 0.6439, 0.2124, 0.6462], ["B", 0.6081, 0.7031, 0.9507], ["Ta", 0.0936, 0.697, 0.0575], ["O", 0.2528, 0.2188, 0.8366], ["B", 0.364, 0.8588, 0.9269], ["O", 0.6952, 0.1675, 0.1447], ["O", 0.3128, 0.8937, 0.0227], ["Ta", 0.9508, 0.3435, 0.7162], ["O", 0.0525, 0.8491, 0.0159], ["O", 0.4093, 0.3251, 0.4118], ["O", 0.8945, 0.4294, 0.0229], ["O", 0.8076, 0.0778, 0.9147], ["B", 0.9012, 0.5274, 0.0797], ["O", 0.4294, 0.1364, 0.3307], ["O", 0.2585, 0.0375, 0.1586], ["O", 0.6325, 0.114, 0.8197], ["B", 0.8994, 0.5623, 0.628], ["O", 0.4567, 0.9505, 0.6561], ["B", 0.5298, 0.6743, 0.754], ["B", 0.068, 0.9499, 0.964], ["O", 0.3089, 0.8337, 0.3246], ["O", 0.3208, 0.5537, 0.8867], ["O", 0.5564, 0.6108, 0.0036], ["Ta", 0.7489, 0.4877, 0.293], ["O", 0.8216, 0.6458, 0.6009], ["O", 0.62, 0.3126, 0.8232], ["O", 0.9294, 0.8242, 0.5178], ["O", 0.2904, 0.2818, 0.0296], ["B", 0.2045, 0.0781, 0.4945]]}, "run_times": ["r²SCAN and HSE06 on the channel's crystal in our DFT code (8 atoms): 49 s on 16 vCPUs (AMD EPYC).", "melt, quench and vibrations of the glass with PET-MAD, 6 runs (119 atoms): 3,123 to 4,122 s each on 4 vCPUs (AMD EPYC).", "r²SCAN relaxation of the glass in our DFT code, 6 runs (119 atoms): 272 to 992 s each on 16 vCPUs (AMD EPYC, Intel Xeon).", "levels of the glass in our DFT code, once with HSE06 and twice with dielectric-dependent PBE0, 6 runs (119 atoms): 239 to 774 s each on 16 vCPUs (AMD EPYC, Intel Xeon).", "melt and quench of the insulator on the channel with PET-MAD, 10 runs (246 atoms): 1,328 to 1,884 s each on 16 vCPUs (AMD EPYC).", "r²SCAN relaxation of the stack in our DFT code, 10 runs (246 atoms): 226 to 815 s each on 16 vCPUs (AMD EPYC, Intel Xeon)."]}